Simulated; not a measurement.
{"formula": "WO(P2O7)", "space_group": "C2/m", "property": "point defect", "of": {"defect": "Cl on O's site", "site": ["O", "4i", 0.0126, 0, 0.7554]}, "method": {"name": "HSE06 supercell at one k-point, with the atoms held where r²SCAN+rVV10 left them after a search in PBEsol, and corrected for its size", "program": "VASP 6.6.1, with our DFT code for the band gap and the permittivities, and pydefect 0.10.1 for the correction"}, "notes": ["VASP then ran HSE06 on three of the defect's structures and on the perfect cell, with the atoms held. Those are the states that were stable in r²SCAN or might become so, and the hybrid hasn't tested any other charge. The valence-band top is the perfect cell's highest level, moved by r²SCAN's step from its k-point to the true top, and the gap of 3.6 eV is HSE06's by our DFT code. These values leave out spin–orbit coupling, which hardly changes the ground state's gap.", "Only the nearest neighbours are listed, so longer bonds may be left out.", "In such a compound of W, HSE06's gap may be too wide as well as too narrow, and the levels' depths err with it.", "The remaining notes are on the crystal's structure and ground state.", "The gap in r²SCAN+rVV10 is typically 20 to 30% too narrow, by our tests."], "caution": "Some of these results are doubtful; see the notes after them.", "structure": {"cell": {"a": 15.392, "b": 5.148, "c": 6.901, "beta": 102.55}, "sites": [["W", "4i", 0.0996, 0, 0.2943], ["P", "4i", 0.3365, 0, 0.9531], ["P", "4i", 0.3406, 0, 0.3866], ["O", "4i", 0.0126, 0, 0.7554], ["O", "4i", 0.2424, 0, 0.3611], ["O", "4i", 0.24, 0, 0.8814], ["O", "4i", 0.3733, 0, 0.1872], ["O", "8j", 0.112, 0.2648, 0.1089], ["O", "8j", 0.1142, 0.2621, 0.5012]], "relaxed_in": "r²SCAN+rVV10", "starting_structure": "a calculated one from the Materials Project"}, "values": {"host_band_gap_eV": 3.59, "stable_charges": [1, 0], "further_charges_may_be_stable": true, "transition_levels": [{"charges": "+1/0", "above_valence_band_eV": 2.7, "below_conduction_band_eV": 0.89}]}, "ground_state": {"method": "r²SCAN+rVV10", "program": "our DFT code", "energy_above_hull_meV_per_atom": 0, "magnetic_order": "none"}, "notes_on_the_results": {"notes": ["Charges from +1 to −1 were calculated, in a supercell of 88 atoms whose images lie 9.5 Å apart. There, at one mean-value k-point, away from Γ, VASP relaxed eleven defect structures with PBEsol, and then, with r²SCAN+rVV10, the best at each charge that the defect held. A relaxation stops, often at its first step in the second functional, once it is predicted to gain under 4 meV more in the first or 8 meV in the second, and that gain is counted. One that runs out of steps may have up to 50 meV left. The size correction (after Kumagai and Oba) uses a static permittivity of 4.6 to 14.0 by axis. Of three sites it is on the one that is lowest at a charge of +1, by 1.48 and 2.34 eV in PBEsol. Its other charges were started only there, and on another site its levels may differ. Of the six sites that O has, only three were calculated.", "As the Fermi level rises through the gap, the defect's charge goes from +1 to 0. (+1/0) lies 2.70 eV above the valence-band top and 0.89 eV below the conduction-band bottom. No negative state was found to be stable in the gap (but no starting structure put a second electron into the first one's distortion).", "Counting from the valence-band top, the study from r²SCAN+rVV10's energies, in the same gap, has (+1/0) at 2.52 eV. That study's energy at a charge of 0 isn't plain r²SCAN's, whose self-interaction tends to spread a carrier. The trapped electron's energy is taken from its orbital, as calculated in the same structure without that carrier.", "At a charge of +1, it has 1 W at 2.20 Å, where O had 1 W at 1.69 Å, and lies 0.3 Å off the site. At a charge of 0, with one unpaired electron and 84% of the atoms' spin on one W, it has 1 W at 2.20 Å, where O had 1 W at 1.69 Å, and lies 0.3 Å off the site.", "At a charge of +1, HSE06 leaves a force of 0.8 eV/Å, net of any in the perfect cell, on an atom, so that state might gain up to some tenths of an eV by relaxing. With self-interaction taken out, the study in r²SCAN traps an electron 1.07 eV from the conduction-band bottom, at a charge of 0. Methods can differ by half an eV or more on such a carrier, even on one structure.", "At a charge of −1 the extra electrons spread widely from each of the search's usual starting structures that settled in PBEsol, whose conduction band lies too low. So three distorted starting structures were relaxed again at a k-point where that band lies 0.05 eV higher. None gave a settled structure with those electrons localised in the gap. A DX centre isn't ruled out."], "on_the_method": {"known_error": "Twenty donors' levels were 0.13 eV from measured ones on average, but the eight deeper than 0.1 eV were 0.3 off and the worst 1.2."}}, "run_times": {"this_property": ["Our DFT code, r²SCAN single point (22 atoms, 48 k-points): 15 s on 4 vCPUs (AMD EPYC).", "Our DFT code, r²SCAN single point (22 atoms, 144 k-points): 9 s on 16 vCPUs (AMD EPYC).", "Our DFT code, r²SCAN single point with band energies, 2 runs (22 atoms, 48 k-points): 7 s (bands at 38 k-points) and 10 s (bands at 78 k-points) on 16 vCPUs (AMD EPYC).", "Our DFT code, HSE06 single point with band energies (22 atoms, 48 k-points, bands at 2 k-points): 2.2 min on 16 vCPUs (AMD EPYC).", "Our DFT code, r²SCAN single point with band energies (22 atoms, 100 k-points, bands at 4 k-points): 8 s on 16 vCPUs (AMD EPYC).", "Our DFT code, r²SCAN DFPT Γ-point phonons, permittivity and Born charges with their ground state (22 atoms, 72 k-points, further k-points of its own for the field's response): 71 s on 16 vCPUs (AMD EPYC).", "pydefect, finite-size charge corrections, 14 runs: 2 to 6 s each on 4 vCPUs (AMD EPYC), summing to 45 s.", "Its runs, timed or not, include those on the perfect crystal, and the semilocal search for the defect's structures."]}}